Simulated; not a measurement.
{"formula": "HgSe", "space_group": "Fm-3m", "property": "orbital make-up of the electronic states", "method": {"name": "r²SCAN, with Löwdin's projections of the states", "program": "our DFT code", "known_error": "In our tests on 61 crystals, our DFT code and VASP agreed within 0.05 eV on a centre and 1 point on a share nine times in ten, but another choice of orbitals often changes a share by 10 to 60% of itself, and typically moves a centre by 0.1 eV, or by 0.3 for an early metal's d and 0.7 for a metal's p."}, "notes": ["Our DFT code projects the states on free atoms' orbitals, made orthogonal by Löwdin's method, and our own script averages over energy, so counts and shares are approximate.", "A shell's centre is the mean energy of the middle 80% of its filled states, over all its element's atoms, and its marks are the means around their 10% and 90% points. Its count includes its share of the bonds, so a formally empty shell has one too.", "Energies are from the Fermi level, and states are counted down to −17 eV. A shell may have gaps between its marks, so its centre is a mean and needn't be a level. Weight in a distant band can pull a mark far out, and the centre too.", "Densities of states are of both spins, and are converged to about 5%, except beside narrow peaks and in dips. Those at the Fermi level are averaged over about 0.1 eV, so beside a steep edge they take in its tail.", "The rest of the states lies in shells that aren't named, such as most elements' outer s, or in no orbital, as between the atoms. Most metals' empty p shells aren't projected on, so their neighbours' counts and shares take in part of that weight.", "These states are calculated without spin–orbit coupling, which would split Hg 5d and Se 4p.", "The remaining notes are on the crystal's structure and ground state.", "A real form can lie above another if it is made at high pressure or temperature. DFT can also misrank two forms, as r²SCAN puts rutile above anatase, and hcp Co above bcc."], "structure": {"cell": {"a": 5.738}, "sites": [["Hg", "4a", 0, 0, 0], ["Se", "4b", 0.5, 0.5, 0.5]], "relaxed_in": "r²SCAN", "starting_structure": "a calculated one from the Materials Project"}, "values": {"filled_shells": {"Hg 5d": {"electrons_per_atom": 9.9, "centre_eV": -6.67, "lower_mark_eV": -7.1, "upper_mark_eV": -5.8}, "Se 4p": {"electrons_per_atom": 4.9, "centre_eV": -2.58, "lower_mark_eV": -6.3, "upper_mark_eV": -0.5}}, "states_at_the_fermi_level_per_eV_per_atom": 0.59, "mean_states_per_eV_per_atom_in_ranges_from_the_fermi_level": {"−1.5 to 0 eV": 0.65, "−0.3 to 0 eV": 0.59, "0 to 0.3 eV": 0.31, "0 to 1.5 eV": 0.19}, "shares_at_the_fermi_level_percent": {"Se 4p": 81, "Hg 5d": 10, "the rest": 10}, "states_at_the_fermi_level_per_eV_per_atom_of_its_element": {"Hg 5d": 0.11, "Se 4p": 0.95}}, "ground_state": {"method": "r²SCAN", "program": "our DFT code", "energy_above_hull_meV_per_atom": 144, "magnetic_order": "none"}, "notes_on_the_results": {"notes": ["Within 1.5 eV of the Fermi level the density of states, per eV and atom and averaged over about 0.1 eV, is highest (0.76) at −1.20 eV. It stays above half of that from −2.98 to +0.13 eV. Within 1.5 eV of the Fermi level it is lowest (0.11) at +0.35 eV.", "The remaining notes are on the crystal's structure and ground state.", "The crystal lies 144 meV per atom above another structure of this formula, one from the Materials Project in space group P3_221."]}, "run_times": {"this_property": ["Our DFT code, r²SCAN single point with density of states (2 atoms, 11×11×11 k-mesh, 20×20×20 k-mesh for the density of states): 6 s on 4 vCPUs (Intel Xeon)."]}}